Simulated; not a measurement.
{"formula": "Y2PtCuGa4", "space_group": "Amm2", "property": "optical response and colour of a metal", "method": {"name": "r²SCAN", "program": "dft", "known_error": "In our tests on 21 metals, its reflectance near 633 nm missed the measured one by 4 percentage points in the median, but by 19 to 28 in copper, TiN and AuAl₂, and in an earlier test by 38 in VN."}, "notes": ["The spectrum is that of independent particles, without local fields or spin–orbit coupling. The free electrons' damping isn't calculated, but taken as 0.1 eV. The transitions between bands are smeared by 0.1 eV, and their lifetimes, which would smooth peaks and dips, are left out.", "A reflectance is a flat surface's at normal incidence, and the colour is that of its mirror reflection in daylight. They and ε are means over polarisations. The film is free-standing and has that mean ε, and the sunlight is AM1.5G. The sphere is far smaller than the wavelength, and a value for a range is a mean over photon energy.", "The lowest plasmon is taken as the first energy at which ε₁ rises through zero with an ε₂ under 2, or under 5 if that zero is sharp. The strongest peak of energy loss can lie far higher. Over 8 eV ε₁ often grazes zero, so the plasmon can be many eV wide, and another zero could have counted. Its energy hasn't been tested against measurement."], "values": {"unscreened_plasma_energy_of_free_electrons_eV": 3.39, "least_unscreened_plasma_energy_over_polarisations_eV": 2.67, "polarisation_of_plasmon_and_onset": "along b", "lowest_plasmon_eV": 14.27, "interband_onset_eV": null, "reflectance_percent": {"450 nm": 50, "550 nm": 54, "633 nm": 56, "650 nm": 57}, "permittivity_at_633_nm": {"ε1": 0.43, "ε2": 24}, "interband_ε2": {"0.5 eV": 35, "0.75 eV": 26, "1 eV": 27, "1.25 eV": 34, "1.5 eV": 27, "2 eV": 23, "3 eV": 15, "5 eV": 9.8}, "colour_CIELAB": {"L*": 78, "a*": 1, "b*": 4, "C*": 4}, "sunlight_absorbed_by_an_opaque_piece_percent": 45, "daylight_through_a_10_nm_film_percent": 22, "width_of_hyperbolic_range_eV": 0.0, "absorption_of_a_small_sphere_in_water_um2_per_um3": {"400 to 700 nm": 14, "700 to 1350 nm": 4.3}, "mean_interband_ε2_from_800_to_2500_nm": 29}, "structure": {"cell": {"a": 6.565, "b": 4.321, "c": 10.099}, "sites": [["Y", "2a", 0, 0, 0], ["Y", "2b", 0.5, 0, 0.1701], ["Pt", "2a", 0, 0, 0.2883], ["Cu", "2b", 0.5, 0, 0.8815], ["Ga", "4c", 0.2005, 0, 0.7161], ["Ga", "4c", 0.3074, 0, 0.4565]], "relaxed_in": "r²SCAN", "starting_structure": "a calculated one from the Open Quantum Materials Database"}, "ground_state": {"method": "r²SCAN", "program": "dft", "energy_above_hull_meV_per_atom": 17, "magnetic_order": "none"}, "notes_on_the_results": {"notes": ["The free electrons' plasma energy is 3.39 eV (2.7 along a, 3.8 along b and 3.5 along c). The plasmon is given for light polarised along b, where the crystal conducts best. That polarisation's ε₁ first rises through zero at 0.88 eV, but with an ε₂ of 21 that is too damped to count as a plasmon. The lowest zero that is sharp, or has little loss, is the plasmon at 14.27 eV.", "Up to 8 eV, the mean ε₂ of the transitions between bands has a local peak of 35 at 1.2 eV. For light polarised along b, the ε₂ of the transitions between bands is already over 1 at 0.3 eV, the lowest energy that is looked at, so no onset is given. A clear window, in which it stays under 1 just above the plasmon, is looked for only where the plasmon lies under 5 eV.", "At 633 nm, by axis, ε is −2.7 + 24i along a, 3.9 + 23i along b and 0.00 + 26i along c. Depending on the polarisation, it reflects 59% along a, 53% along b and 58% along c, a contrast of 6 points.", "The absorption of a small sphere of it in water has no strong, clear peak between 0.5 and 5 eV, but rises to 56 μm² per μm³ by 5 eV. The sphere's plasmon needs ε₁ near −3.5 and a small ε₂.", "From 2.73 eV to 4.56 eV, ε₁ is negative for one polarisation and positive for another, and that is the widest of several such stretches. But to count as hyperbolic it has to be larger in size than ε₂ in both, and no such range is 0.05 eV wide. Within that stretch it comes nearest at 3.58 eV, where ε is −0.11 + 17i along a, 3.7 + 11i along b and −3.4 + 10i along c."]}, "run_times": {"this_property": ["r²SCAN single point with independent-particle optics (8 atoms, 480 k-points, 240-point k-mesh for the optics, 114 bands, k·p interpolation between the k-points): 2.1 min on 4 vCPUs (AMD EPYC)."]}}